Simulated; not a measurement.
{"formula": "TbBi2O4Br", "space_group": "P4/mmm", "property": "point defect", "of": {"defect": "Tb vacancy"}, "method": {"name": "HSE06 supercell at one k-point, with the atoms held where r²SCAN left them after a search in PBEsol, and corrected for its size", "program": "VASP 6.6.1, with our DFT code for the band gap and the permittivities, and pydefect 0.10.1 for the correction", "known_error": "This sort of defect wasn't checked systematically, but donors' levels deeper than 0.1 eV were 0.3 eV from measured ones on average, and anion vacancies' 0.5 eV; it binds localised holes less deeply than our study in r²SCAN, by up to 2 eV in the widest gaps."}, "notes": ["Charges from +3 to −3 were calculated, in a supercell of 64 atoms whose images lie 11.0 Å apart. There, at one mean-value k-point, away from Γ, VASP relaxed 47 defect structures with PBEsol, and then, with r²SCAN, the best at each charge that the defect held. A relaxation stops, often at its first step in the second functional, once it is predicted to gain under 4 meV more in the first or 8 meV in the second, and that gain is counted. One that runs out of steps may have up to 50 meV left. The size correction (after Kumagai and Oba) uses a static permittivity of 16 to 28 by axis.", "At a charge of −1 or above, the vacancy's holes can bond the anions around it in many ways. So further starting structures brought those anions together, or moved one towards the empty site. The most promising new structures, if any, were also relaxed in r²SCAN, and count where it finds them clearly lower. A still lower one isn't ruled out. A real Tb ion may take a hole itself, and turn tetravalent, so a state or level that has holes on other atoms may not be real.", "Each charge's spin was chosen at a k-point that splits degenerate levels, and in PBEsol unless another came close there, so a higher one may be the true one. Only the nearest neighbours are listed, so longer bonds may be left out.", "The remaining notes are on the crystal's structure and ground state.", "Tb is calculated as trivalent, with its 4f electrons held in the core, so their moment and levels are left out. Its PAW file is pslibrary's, regenerated with an added f projector that was set by agreement with VASP.", "Tb's filled 4f level can really lie above the anions' bands, and narrow the gap greatly.", "The gap in r²SCAN is typically 20 to 30% too narrow, by our tests.", "With spin–orbit coupling a gap in r²SCAN is usually too narrow, so it needn't be nearer the real one than the gap without.", "The ground state's values with spin–orbit coupling are our DFT code's without it, plus the changes that VASP finds in r²SCAN, since our DFT code can't add it with our PAW files that hold 4f electrons in the core."], "caution": "Some of these results are doubtful; see the notes after them.", "values": {"host_band_gap_eV": 2.27, "stable_charges": null, "transition_levels": [{"charges": "+2/+1", "above_valence_band_eV": null, "below_conduction_band_eV": null}, {"charges": "+1/0", "above_valence_band_eV": null, "below_conduction_band_eV": null}, {"charges": "0/-3", "above_valence_band_eV": null, "below_conduction_band_eV": null}]}, "structure": {"cell": {"a": 3.886, "c": 9.265}, "sites": [["Tb", "1a", 0, 0, 0], ["Bi", "2h", 0.5, 0.5, 0.2683], ["O", "4i", 0, 0.5, 0.1497], ["Br", "1b", 0, 0, 0.5]], "relaxed_in": "r²SCAN", "starting_structure": "a measured one from the Crystallography Open Database"}, "ground_state": {"method": "r²SCAN", "program": "our DFT code", "energy_above_hull_meV_per_atom": 0, "magnetic_order_without_4f_moments": "none"}, "notes_on_the_results": {"notes": ["VASP then ran HSE06 on seven of the defect's structures and on the perfect cell, with the atoms held. Those are the states that were stable in r²SCAN or might become so, and the hybrid hasn't tested any other charge. The valence-band top is the perfect cell's highest level, moved by r²SCAN's step from its k-point to the true top, and the gap of 2.3 eV is HSE06's by our DFT code. These values leave out spin–orbit coupling, which narrows the ground state's gap by 0.18 eV. The 4f electrons of Tb are held in the core, so any band edge, level or trapping that they would bring is left out.", "As the Fermi level rises through the gap, the defect's charge seems to go from +2 to +1, then 0, then −3. (+2/+1) isn't settled, and came out 0.51 eV above the valence-band top and 1.76 eV below the conduction-band bottom. (+1/0) isn't settled, and came out 0.68 eV above the valence-band top and 1.59 eV below the conduction-band bottom. (0/−3) isn't settled: at a charge of −2, the study in r²SCAN, with self-interaction taken out, traps its hole, and the hybrid binds it less than that study does, and by under 0.6 eV if at all, on a structure from that study. Whatever that state's energy, the charges −1 and −3 cross 0.66 eV above the valence-band top and 1.62 eV below the conduction-band bottom. The charge of 0 may not be stable at all, since the state at a charge of −2 may lie lower.", "Counting from the valence-band top, the study from r²SCAN's energies, in the same gap, has (+2/+1) at 0.33 eV; (+1/−2) at 0.61 eV; (−2/−3) at 0.94 eV. That study's energy at a charge of −2 isn't plain r²SCAN's, whose self-interaction tends to spread a carrier. The trapped hole's energy is taken from its orbital, as calculated in the same structure without that carrier.", "At a charge of −3, its 8 nearest O (at first 2.39 Å away) move about 0.15 Å outwards. At a charge of 0, with one unpaired electron and 90% of the atoms' spin on two O, one O atom nearby moves 1.4 Å, and then has 1 O at 1.37 Å. At a charge of +1, with two unpaired electrons and 86% of the atoms' spin on two O, its 8 nearest O (at first 2.39 Å away) move by up to 0.2 Å outwards and 0.8 Å inwards, and two O have formed a bond of 1.25 Å. At a charge of +2, with one unpaired electron and 70% of the atoms' spin on two O, one O atom nearby moves 1.7 Å towards the site, and then has 2 O at 1.37 Å, while one other O atom moves 1.1 Å.", "At a charge of +1, HSE06 leaves a force of 2.2 eV/Å, net of any in the perfect cell, on an atom, so that state might gain up to some tenths of an eV by relaxing. With self-interaction taken out, the study in r²SCAN traps a hole 0.94 eV from the valence-band top, at a charge of −2. Methods can differ by half an eV or more on such a carrier, even on one structure.", "These further numbers aren't settled. A state at a charge of −2 isn't counted, since a carrier is bound less than in r²SCAN with its self-interaction taken out. If it is counted, then by HSE06's own states, at +3, +2, +1, 0, −1, −2 and −3, the metastable (−2/−3) lies 0.52 eV above the valence-band top, and (0/−3) lies 0.77 eV above the valence-band top.", "The study in r²SCAN has these doubts, which the hybrid hasn't tested. With the Fermi level at the valence-band top, Bi on Tb's site and a distant vacancy of Bi together cost 3.2 eV less, so there this vacancy may turn into such a pair.", "The remaining notes are on the crystal's structure and ground state.", "The ground state's band edges weren't searched for again with spin–orbit coupling, so its gap with that may be too wide."]}, "run_times": {"this_property": ["Our DFT code, r²SCAN single point, 2 runs (8 atoms): 11 s (72 k-points) and 13 s (256 k-points) on 4 vCPUs (Intel Xeon).", "Our DFT code, HSE06 single point with band energies (8 atoms, 72 k-points, bands at 2 k-points): 33 s on 16 vCPUs (Intel Xeon).", "Our DFT code, r²SCAN single point with band energies (8 atoms, 128 k-points, bands at 4 k-points): 14 s on 4 vCPUs (Intel Xeon).", "Our DFT code, r²SCAN DFPT Γ-point phonons, permittivity and Born charges with their ground state (8 atoms, 100 k-points, 400-point k-mesh for the field's response in a reduced basis, 1,176-point k-mesh for the sum of the electric susceptibility): 80 s on 16 vCPUs (AMD EPYC).", "pydefect, finite-size charge corrections, 66 runs: 1 to 4 s each on 4 vCPUs, summing to 2.8 min.", "Its runs, timed or not, include those on the perfect crystal, and the semilocal search for the defect's structures."]}}